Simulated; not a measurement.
{"formula": "IrSiS", "space_group": "P2_1", "property": "Pockels effect", "method": {"name": "r²SCAN perturbation theory for χ⁽²⁾, the Raman tensors, the Born charges and the vibrations at Γ, in a clamped cell at 0 K and at low optical frequency", "program": "The DFT code, with our own scripts for combining those by Veithen, Gonze and Ghosez's formula", "known_error": "In our tests on three crystals whose gaps in r²SCAN are under 1.5 eV, CdSe's r was 0.9 times the measured one, GaAs's 1.4 times, and CuCl's had the wrong sign."}, "notes": ["r is in Voigt's notation, with x along a, y along b and z normal to both. Symmetry gives the entries that aren't listed, and all change sign in the inverted crystal.", "Each largest value is over all polarisations of the light and directions of the field. The field's sense, which isn't given, is the one that makes r positive, and its parts' signs follow that.", "A field E changes the refractive index n by −n³rE/2.", "The electrons' and the ions' parts are given for the six largest entries only.", "The values leave out spin–orbit coupling."], "structure": {"cell": {"a": 5.876, "b": 5.864, "c": 5.974, "beta": 112.9}, "sites": [["Ir", "2a", 0.2221, 0, 0.4557], ["Ir", "2a", 0.2284, 0.5012, 0.956], ["Si", "2a", 0.162, 0.8666, 0.0631], ["Si", "2a", 0.3447, 0.3718, 0.3783], ["S", "2a", 0.1656, 0.6138, 0.5585], ["S", "2a", 0.3459, 0.1054, 0.877]], "relaxed_in": "r²SCAN", "starting_structure": "a calculated one from the Alexandria database"}, "values": {"largest_r_pm_per_V": 2.91, "largest_n3r_pm_per_V": 151, "largest_n3r_over_the_permittivity_along_the_field_pm_per_V": 8.25, "of_the_largest_r": {"light_polarised": "along b", "field": "along b", "electrons_part_pm_per_V": 2.63, "ions_part_pm_per_V": 0.28, "clamped_permittivity_along_the_field": 18.3, "vibrations_that_give_most": [{"frequency_cm-1": 145, "part_pm_per_V": -0.24, "kinetic_energy": "89% on Ir"}, {"frequency_cm-1": 381, "part_pm_per_V": 0.2, "kinetic_energy": "77% on S and 19% on Si"}, {"frequency_cm-1": 298, "part_pm_per_V": 0.15, "kinetic_energy": "87% on S and 10% on Ir"}]}, "r_pm_per_V": {"r22": -2.91, "r61": -0.47, "r12": -0.27, "r43": -0.12, "r63": -0.12, "r32": 0.1, "r41": -0.07, "r52": 0.01}, "electrons_parts_pm_per_V": {"r22": -2.63, "r61": -0.37, "r12": -0.37, "r43": 0.09, "r63": -0.04, "r32": 0.09}, "ions_parts_pm_per_V": {"r22": -0.28, "r61": -0.11, "r12": 0.1, "r43": -0.21, "r63": -0.08, "r32": 0.01}, "refractive_indices_for_light_polarised": {"at θ = 87° from z and φ = 0° from x": 3.726, "along b": 3.729, "at θ = 3° from z and φ = 180° from x": 3.8}}, "ground_state": {"method": "r²SCAN", "program": "dft", "energy_above_hull_meV_per_atom": 41, "magnetic_order": "none"}, "notes_on_the_results": {"notes": ["The electrons' response keeps r²SCAN's own gap, which is about 1.1 eV on its k-mesh, though a mesh can miss the band edges. The cell is clamped, as above its acoustic resonances, so the part that a piezoelectric strain adds is left out.", "The product n³r is largest for about the same light and field as r.", "The ratio of n³r to the clamped permittivity along the field is largest for about the same light and field as r.", "The remaining notes are on the crystal's structure and ground state.", "The crystal lies 41 meV per atom above another structure of this formula, one built by analogy with a form of IrSiTe, in space group P2_1/c.", "At its size, the gap in r²SCAN is typically 20 to 40% too narrow, by our tests, and can be under half the real one."]}, "run_times": {"this_property": ["r²SCAN DFPT Raman tensors and χ⁽²⁾ with their ground state (12 atoms, 4×4×4 k-mesh, 7×7×7 k-mesh for the density and further k-points of its own for the field's response): 7.4 min on 16 vCPUs (Intel Xeon).", "r²SCAN DFPT Γ-point phonons, permittivity and Born charges with their ground state (12 atoms, 128 k-points, further k-points of its own for the field's response): 2.3 min on 16 vCPUs (Intel Xeon).", "Together these used 2.6 vCPU-hours."]}}